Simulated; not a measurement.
{"formula": "RhPd14Ga", "space_group": "Amm2", "property": "plasma frequency and Fermi velocity", "method": {"name": "r²SCAN", "program": "The DFT code and BoltzTraP2 26.3.1", "known_error": "In our tests on 28 metals, its plasma frequencies missed the measured ones by 13% in the median and were mostly too high, most of all in the magnets Fe and FeSn, at 1.7 and 2.6 times the measured."}, "notes": ["BoltzTraP2 interpolated the bands from 7515 irreducible k-points. The sums over the Fermi surface are at 300 K, without spin–orbit coupling. The plasma frequency is Drude's, unscreened. All electrons are taken to have one mean free path λ, which isn't calculated. Correlations that make electrons heavier are left out.", "These are the figures of the magnetic order that is given, and can change much with that order.", "The remaining notes are on the crystal's structure and ground state.", "r²SCAN can give a metal moments that are too large, or that the real one lacks, and can choose the wrong order."], "caution": "The crystal's structure or ground state is in some doubt; see the notes after the results.", "structure": {"cell": {"a": 9.025, "b": 5.505, "c": 9.557}, "sites": [["Rh", "2a", 0, 0, 0], ["Pd", "2b", 0.5, 0, 0.1667], ["Pd", "2b", 0.5, 0, 0.667], ["Pd", "4c", 0.2474, 0, 0.3356], ["Pd", "4c", 0.2497, 0, 0.8352], ["Pd", "4d", 0, 0.2489, 0.7533], ["Pd", "4e", 0.5, 0.2493, 0.4174], ["Pd", "8f", 0.2434, 0.2486, 0.5831], ["Ga", "2a", 0, 0, 0.5]], "relaxed_in": "r²SCAN", "starting_structure": "a calculated one from the Alexandria database"}, "values": {"plasma_frequency_eV": 3.87, "rms_fermi_velocity_1e5_m_per_s": 2.69, "resistivity_times_mean_free_path_1e-16_ohm_m2": 11.0, "lowest_plasma_frequency_eV": 2.93, "highest_plasma_frequency_eV": 4.3, "resistivity_times_mean_free_path_along_best_axis_1e-16_ohm_m2": 9.02, "resistivity_times_mean_free_path_along_worst_axis_1e-16_ohm_m2": 17.4, "spin_polarisation_of_current_percent": 12}, "ground_state": {"method": "r²SCAN", "program": "dft", "energy_above_hull_meV_per_atom": 41, "magnetic_order": "ferromagnetic"}, "notes_on_the_results": {"notes": ["The plasma frequency is 4.30 eV along b, 4.24 along c and 2.93 along a, with a root mean square of 3.87.", "The resistivity times λ is 9.02 × 10⁻¹⁶ Ω m² along b, 9.52 along c and 17.4 along a, with a harmonic mean of 11.0.", "The mean plasma frequency is 2.90 eV for the majority spin and 2.57 eV for the minority spin, which add in squares. In these sums the two spins have 0.25 and 0.93 states per eV and atom, with root-mean-square velocities of 4.40 and 2.00 × 10⁵ m/s. With one relaxation time, the current's spin polarisation is 12%, in favour of the majority spin.", "The remaining notes are on the crystal's structure and ground state.", "The ground state leaves out spin–orbit coupling, which is strong on Rh, and can change or remove the moments, and with them the order and any gap."]}, "run_times": {"this_property": ["r²SCAN single point with band energies, 58 runs (16 atoms, 1,008 k-points, spin-polarised): from 1.8 min to 8.3 min (both of those: bands at 259 k-points) on 16 vCPUs, summing to 4.1 h.", "BoltzTraP2, band interpolation and Boltzmann transport, 5 runs (16 atoms, 44 bands): from 10 s (65 irreducible k-points) to 90 s (2,778 irreducible k-points) on 4 vCPUs (AMD EPYC), summing to 2.6 min.", "BoltzTraP2, band interpolation and Boltzmann transport (16 atoms, 44 bands, 7,515 irreducible k-points): 4.0 min on 32 vCPUs (AMD EPYC).", "Together these used 69 vCPU-hours."]}}